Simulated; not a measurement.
{"formula": "KCuCrF6", "space_group": "P2_1/c", "property": "effective masses", "method": {"name": "r²SCAN+U without spin–orbit coupling or phonons, as the bare bands' conductivity masses, averaged over each edge's carriers at 300 K", "program": "The DFT code and BoltzTraP2 26.3.1"}, "notes": ["A carrier's mass is the harmonic mean over directions.", "The distance to the next band is the least at one k-point, among the states within 0.1 eV of the edge.", "The moments are held in their order, which a real crystal may have lost at 300 K. Another order, even of nearly the same energy, can halve or double a heavy mass.", "Values are capped at 50 mₑ. A heavier mass is only rough, and the interpolation's noise can make it far too light.", "These masses can depend strongly on the U, and with the same U two codes differed by a quarter in one of our tests. Real carriers in such a crystal may hop as small polarons, which are left out.", "The remaining notes are on the crystal's structure and ground state.", "r²SCAN+U can choose the wrong magnetic order, or give one to a crystal that really has none."], "caution": "Some of these results are doubtful; see the notes after them.", "structure": {"cell": {"a": 7.285, "b": 9.916, "c": 6.717, "beta": 93.4}, "sites": [["K", "4e", 0.2424, 0.1139, 0.4987], ["Cu", "4e", 0.2525, 0.7349, 0.8227], ["Cr", "2a", 0, 0, 0], ["Cr", "2b", 0.5, 0, 0], ["F", "4e", 0.0254, 0.1683, 0.1312], ["F", "4e", 0.0745, 0.5869, 0.7448], ["F", "4e", 0.2456, 0.0188, 0.9127], ["F", "4e", 0.2442, 0.6676, 0.083], ["F", "4e", 0.4432, 0.5583, 0.7572], ["F", "4e", 0.4916, 0.6816, 0.4047]], "relaxed_in": "r²SCAN+U (U = 1 eV on Cr)", "starting_structure": "a measured one from the Crystallography Open Database"}, "values": {"electron_mass_mₑ": "over 50", "electron_masses_by_direction_mₑ": {"along b": "over 50", "at 11° from [101]": "over 50", "at 6° from [10−1]": "over 50"}, "electron_density_of_states_mass_mₑ": 24, "effective_density_of_conduction_states_at_300_K_per_cm3": 3e+21, "distance_to_the_next_conduction_band_of_its_spin_eV": 0.0, "hole_mass_mₑ": "over 50", "hole_masses_by_direction_mₑ": {"along b": 36, "along [101]": 44, "at 5° from [10−1]": "over 50"}, "hole_density_of_states_mass_mₑ": 17, "effective_density_of_valence_states_at_300_K_per_cm3": 1.8e+21, "distance_to_the_next_valence_band_of_its_spin_eV": 0.0}, "ground_state": {"method": "r²SCAN+U", "program": "dft", "energy_above_hull_meV_per_atom": 0, "magnetic_order": "antiferromagnetic"}, "notes_on_the_results": {"notes": ["Electrons: 450 mₑ along b, 610 at 11° from [101] and 2000 at 6° from [10−1], with a harmonic mean of 690. Their density-of-states mass, with all bands and valleys, is 24.2 mₑ. At the edge's own wavevector, the next band of its spin lies 0.01 eV higher. Among the states within 0.1 eV of the edge, that vertical distance falls to zero.", "Holes: 36.3 mₑ along b, 44.2 along [101] and 690 at 5° from [10−1], with a harmonic mean of 58. Their density-of-states mass, with all bands and valleys, is 17.1 mₑ. At the edge's own wavevector, the next band of its spin lies 0.06 eV lower. Among the states within 0.1 eV of the edge, that vertical distance falls to zero.", "The gap of these bands, 1.31 eV, is well under HSE06's, 4.11, but HSE06 can overstate the gaps of such compounds, so either may be the nearer.", "The magnetic cell is twice as large as the crystal's primitive cell. That folds the bands, so the next band can be the same one, brought from another wavevector.", "A check of the slopes at some points suggests that the interpolation makes the holes about 9% too heavy.", "The remaining notes are on the crystal's structure and ground state.", "In its magnetic order, a distortion shifts atoms by up to 0.02 Å, which is averaged out in the structure that is given.", "The crystal has moments on Cu, which has no U, and in our tests on such compounds the gap in r²SCAN+U was typically a third of HSE06's."], "on_the_method": {"known_error": "We have no test on magnets or on bands as narrow as its electrons' and holes', whose masses depend strongly on the functional and the U, and whose real carriers often hop as small polarons."}}, "run_times": {"this_property": ["r²SCAN+U single point with band energies, 7 runs (72 atoms, 48 k-points, spin-polarised): from 3.1 min (bands at 1 k-point) to 15 min (bands at 160 k-points) on 16 vCPUs (AMD EPYC), summing to 65 min.", "BoltzTraP2, band interpolation and Boltzmann transport (72 atoms, 32 bands, 36 irreducible k-points): 6 s on 4 vCPUs (AMD EPYC).", "Together these used 17 vCPU-hours."]}}